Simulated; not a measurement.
{"formula": "Sr3CuGe2", "space_group": "Pnma", "property": "electric field gradients and quadrupole couplings", "method": {"name": "r²SCAN", "program": "dft", "known_error": "In our tests on 74 crystals, 83 quadrupole couplings of various elements lay typically 10% from the measured ones, and within 25% four times in five, though small ones can be far off."}, "notes": ["The gradients are for atoms at rest. Vzz is the tensor's principal value of largest size. A coupling is the size of eQVzz/h, for the isotope's tabulated quadrupole moment Q (Stone, IAEA, INDC(NDS)-0833, 2021). A site's number counts its element's sites in the structure's order."], "caution": "Some of these results are doubtful; see the notes after them.", "values": {"sites": {"Sr1": {"Vzz_1e21_V_per_m2": 4.02, "asymmetry": 0.84, "isotope": "87Sr", "quadrupole_coupling_size_MHz": 29.7, "highest_NQR_line_MHz": 4.65}, "Sr2": {"Vzz_1e21_V_per_m2": -6.68, "asymmetry": 0.14, "isotope": "87Sr", "quadrupole_coupling_size_MHz": 49.2, "highest_NQR_line_MHz": 8.19}, "Sr3": {"Vzz_1e21_V_per_m2": 7.48, "asymmetry": 0.37, "isotope": "87Sr", "quadrupole_coupling_size_MHz": 55.1, "highest_NQR_line_MHz": 9.09}, "Cu": {"Vzz_1e21_V_per_m2": 7.88, "asymmetry": 0.05, "Vzz_axis": "at 90° to its shortest bond (to Ge)", "isotope": "63Cu", "quadrupole_coupling_size_MHz": 41.9, "highest_NQR_line_MHz": 21.0}, "Ge1": {"Vzz_1e21_V_per_m2": 6.72, "asymmetry": 0.33, "isotope": "73Ge", "quadrupole_coupling_size_MHz": 31.9, "highest_NQR_line_MHz": 5.26}, "Ge2": {"Vzz_1e21_V_per_m2": 5.5, "asymmetry": 0.51, "isotope": "73Ge", "quadrupole_coupling_size_MHz": 26.1, "highest_NQR_line_MHz": 4.25}}}, "structure": {"cell": {"a": 12.519, "b": 4.317, "c": 12.893}, "sites": [["Sr", "4c", 0.0599, 0.25, 0.1254], ["Sr", "4c", 0.2051, 0.25, 0.8021], ["Sr", "4c", 0.3846, 0.25, 0.0548], ["Cu", "4c", 0.1308, 0.25, 0.3705], ["Ge", "4c", 0.2982, 0.25, 0.4824], ["Ge", "4c", 0.4631, 0.25, 0.8162]], "relaxed_in": "r²SCAN", "starting_structure": "a calculated one from the Alexandria database"}, "ground_state": {"method": "r²SCAN", "program": "dft", "energy_above_hull_meV_per_atom": 46, "magnetic_order": "none"}, "notes_on_the_results": {"notes": ["Among the atoms of Cu, Vzz lies along 2 different directions.", "By Löwdin's projections, Cu's d orbitals hold 9.72 electrons, and dxy + dx²−y² − (dxz + dyz)/2 − dz² is −0.05, with z along the axis of Vzz. These counts move charge from anions to cations, so they compare only between sites with like neighbours, and to about 0.03 electron. A positive imbalance makes Vzz more positive, but uneven p orbitals, which aren't counted, often outweigh it.", "At Sr1, Sr2, Sr3, Ge1 and Ge2, a coarser mesh of k-points may change the gradient by up to a quarter, or by 0.04 × 10²¹ V/m² where it is small.", "Where the asymmetry is near 1, Vzz's sign and axis say little."]}, "run_times": {"this_property": ["r²SCAN single point with electric field gradients, 2 runs (24 atoms): 24 s (288 k-points) and 44 s (126 k-points) on 16 vCPUs.", "r²SCAN single point (24 atoms, 126 k-points): 69 s on 16 vCPUs (Intel Xeon).", "Together these used 37 vCPU-minutes."]}}